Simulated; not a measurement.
{"formula": "SmCdTl", "space_group": "P6_3/mmc", "property": "electric field gradients and quadrupole couplings", "method": {"name": "r²SCAN", "program": "our DFT code", "known_error": "In our tests on 74 crystals, none a known magnet or with a U, 83 quadrupole couplings lay typically 10% from the measured ones, but small ones can be far off, and in four salts with nearly degenerate d orbitals Fe's Mössbauer splittings were mostly 1.6 to 3 times too large."}, "notes": ["The gradients are for atoms at rest. Vzz is the tensor's principal value of largest size.", "Spin–orbit coupling is left out, which can move the gradients at and beside Tl. In our tests it moved some heavy elements' by next to nothing, and Bi's in Bi₂Se₃ by over half.", "We haven't compared a gradient at Tl with measurement, so the known error doesn't cover it.", "The gradients are those of the magnetic state, whose order, uneven filling of the orbitals or slight distortion can give a site a gradient or an asymmetry that the structure's symmetry forbids. Where it makes a site's atoms differ, the largest is given.", "In our tests on five metals of lanthanides with 4f in the core, each relaxed in both codes, our DFT code's and VASP's gradients at atoms other than the lanthanide and Pt differed by up to a quarter, and small ones and their asymmetries by more.", "The remaining notes are on the crystal's structure and ground state.", "A real form can lie above another if it is made at high pressure or temperature. DFT can also misrank two forms, as r²SCAN puts rutile above anatase, and hcp Co above bcc.", "Sm is calculated as trivalent, with its 4f electrons held in the core, so their moment and levels are left out. Its PAW file is pslibrary's, regenerated with an added f projector that was set by agreement with VASP.", "The ground state's values with spin–orbit coupling are our DFT code's without it, plus the changes that VASP finds in r²SCAN, since our DFT code can't add it with our PAW files that hold 4f electrons in the core."], "caution": "Some of these results are doubtful; see the notes after them.", "values": {"sites": {"Sm": {"Vzz_1e21_V_per_m2": null}, "Cd": {"Vzz_1e21_V_per_m2": 8.97, "asymmetry": 0.02, "Vzz_axis": "along c"}, "Tl": {"Vzz_1e21_V_per_m2": 14.2, "asymmetry": 0.03}}}, "structure": {"cell": {"a": 4.934, "c": 7.409}, "sites": [["Sm", "2a", 0, 0, 0], ["Cd", "2c", "1/3", "2/3", 0.25], ["Tl", "2d", "1/3", "2/3", 0.75]], "relaxed_in": "r²SCAN", "starting_structure": "a calculated one from the Materials Project"}, "ground_state": {"method": "r²SCAN", "program": "our DFT code", "energy_above_hull_meV_per_atom": 58, "magnetic_order_without_4f_moments": "antiferromagnetic"}, "notes_on_the_results": {"notes": ["In 10²¹ V/m², Vzz comes out as −6.32 (asymmetry 0.02) at Sm. That isn't given as a value, since the 4f electrons are frozen as a round shell, which leaves out their own gradient.", "At Tl, a coarser mesh of k-points may change the gradient by up to a quarter, or by 0.04 × 10²¹ V/m² where it is small.", "The remaining notes are on the crystal's structure and ground state.", "The crystal lies 58 meV per atom above another structure of this formula, one from OQMD in space group P6_3mc.", "Only some starts reach its moments, and DFT often gives such a metal moments that the real one lacks, so this one's may not be real."]}, "run_times": {"this_property": ["Our DFT code, r²SCAN single point with electric field gradients, 2 runs (12 atoms, spin-polarised): 39 s (280 k-points) and 2.1 min (616 k-points) on 16 vCPUs (AMD EPYC)."]}}